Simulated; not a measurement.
{"material": "P4/mmm TiAl(110) on P6/mmm AlB₂(10-11)", "family": "joints between two conductors", "design": {"substrate": "AlB2", "film": "TiAl", "fit": 1}, "method": "One abrupt interface between two stoichiometric slabs in vacuum, at 0 K, with the film strained to the substrate. Indices are on the axes of each space group's standard setting. Each crystal was relaxed beforehand in r²SCAN+rVV10 in VASP. The learned potential PET-MAD ranked its faces and endings, and with D3 chose the arrangement, and but for magnetic metals and some other magnets set the film's thinning and inner displacements and each slab's far face, which DFT holds as they are. r²SCAN+rVV10 in our DFT code (PAW, 480 eV, dipole correction) relaxed up to 6 Å on each side of the interface, and the same atoms of each slab alone, for up to three pairs of endings. The values are those of the pair with the highest work of separation less the cost of its two cuts, which is the potential's less what the bare slabs gain in DFT.", "check_against_measurements": {"summary": "The works were compared with published values for 30 pairs. The 6 pairs of solid elements, whose values rest on estimated surface energies, were 0.27 J/m² off (root mean square), but the 24 of a metal on a carbide, nitride or boride, mostly measured as liquid drops and then raised by 28% (the median by which the solid metals' calculated surface energies exceed their liquids' measured surface tensions), were 1.3 J/m² too high on average, and their differences hardly beat predicting none (1.15 against 1.26 J/m²). The work functions of 41 faces, nearly all of elements, were 0.31 eV off, and 0.11 eV too low on average. Works between other compounds, and the distance, are unchecked. About a fifth of the library was added after this comparison: most of its magnets, ordered alloys and semimetals, every crystal of over 24 atoms, and those with Pr, Nd or a noble gas.", "properties": {"work of separation": {"bar": "missed, with an error in a change of 1.18 J/m², against a bar of 0.45 and 1.44 for predicting no change", "least_change_taken_as_resolved": "1.45 J/m²"}, "contact potential": {"bar": "missed, with an error in a change of 0.41 eV, against a bar of 0.30 and 0.82 for predicting no change", "least_change_taken_as_resolved": "0.45 eV"}}}, "warnings": ["Nothing tests how far the two crystals would react in time, or whether this interface could be grown. Other faces, endings or oxygen contents can give very different values."], "substrate": {"formula": "AlB2", "space_group": "P6/mmm", "lattice_lengths_A": [2.988, 2.988, 3.265], "face": "(10-11)", "cells_in_the_ending": 1, "outer_planes_before_relaxing": "B, Al at 0.3 Å, B at 0.7 Å, B at 2.0 Å", "on_the_relaxed_bare_face": "each element's outermost atom lies at a depth of 0.0 Å for Al and 0.0 Å for B", "bare_work_function_eV": 4.48}, "film": {"formula": "TiAl", "space_group": "P4/mmm", "lattice_lengths_A": [2.806, 2.806, 4.061], "face": "(110)", "cells_in_the_ending": 1, "outer_planes_before_relaxing": "TiAl, TiAl at 2.0 Å", "on_the_relaxed_bare_face": "each element's outermost atom lies at a depth of 0.0 Å for Al and 0.0 Å for Ti", "note": "The lattice lengths are the unstrained crystal's, and the bare levels the strained film's.", "bare_work_function_eV": 4.2}, "fit": "7 cells of TiAl(110) on 9 of AlB₂(10-11), with [1-12] along [1-210], in 112.0 Å² and 246 atoms; the film is strained by +0.2% and −0.9% in the plane and +0.5% along its normal", "values": {"work_of_separation_J_per_m2": 2.91, "shortest_distance_across_A": 2.17, "contact_potential_eV": -0.28}, "standard_errors": {}, "definitions": {"work_of_separation_J_per_m2": "The energy to part the interface into two relaxed slabs, with the film still strained.", "shortest_distance_across_A": "The shortest distance between an atom of the substrate and one of the film.", "contact_potential_eV": "The film's work function less the substrate's, on the bare faces that join."}, "search": ["the learned potential PET-MAD, with D3's dispersion, relaxed 32 placings, and has a work of separation of 3.76 J/m² for this one", "AlB₂ ends, before relaxing and in one cell of its face, in B, Al at 0.3 Å, B at 0.7 Å, B at 2.0 Å", "TiAl ends, before relaxing and in one cell of its face, in TiAl, TiAl at 2.0 Å", "TiAl's (110) is (100) on the fcc-like axes that are often used for it"], "other_endings": [], "bonding": "shortest distance across 2.17 Å (Ti–B, the film's atom first); contacts within 1.17 times their covalent radii and 0.7 Å of both atoms' shortest: Ti–B 17.9 per nm² at 2.17–2.77 Å, Al–B 4.5 per nm² at 2.21–2.39 Å, Ti–Al 9.8 per nm² at 2.57–2.98 Å, Al–Al 5.4 per nm² at 2.61–2.82 Å", "structure": {"cell_A": [[-8.965, 0.0, 0.0], [1.494, -12.498, 0.0], [0.0, 0.0, 35.84]], "symbols": "B Al B B Al B B Al B B Al B B Al B B Al B B Al B B Al B B Al B B Al B B Al B B Al B B Al B B Al B B Al B B Al B B Al B B Al B B Al B B Al B B Al B B Al B B Al B B Al B B Al B B Al B B Al B B Al B B Al B B Al B B Al B B Al B B Al B B Al B B Al B B Al B B Al B B Al B B Al B B Al B B Al B B Al B B Al B B Al B B Al B B Al B B Al B B Al B B Al B B Al B B Al B B Al B B Al B B Al B Ti Al Ti Al Ti Al Ti Al Ti Al Ti Al Ti Al Ti Al Ti Al Ti Al Ti Al Ti Al Ti Al Ti Al Ti Al Ti Al Ti Al Ti Al Ti Al Ti Al Ti Al Ti Al Ti Al Ti Al Ti Al Ti Al Ti Al Ti Al Ti Al Ti Al Ti Al Ti Al Ti Al Ti Al Ti Al Ti Al Ti Al Ti Al Ti Al Ti Al Ti Al Ti Al", "substrate_atoms": 162, "positions_from_the_learned_potential_A": [[-5.98, -6.35, 6.77], [-4.49, -8.02, 6.92], [-4.48, -5.75, 7.28], [-4.48, -4.66, 8.66], [-5.98, -6.44, 9.0], [-4.48, -8.28, 9.31], [-4.48, -7.18, 10.65], [-4.48, -4.82, 10.99], [-5.98, -6.64, 11.33], [-5.98, -5.57, 12.68], [-4.48, -7.37, 12.99], [-4.48, -5.01, 13.33], [-5.97, -8.08, 14.64], [-5.98, -5.74, 15.0], [-4.49, -7.5, 15.28], [-4.49, -6.5, 16.74], [-6.02, -8.29, 16.97], [-5.98, -5.88, 17.43], [-7.47, -2.19, 6.77], [-5.98, -3.86, 6.92], [-5.98, -1.58, 7.28], [-5.97, -0.5, 8.66], [-7.47, -2.27, 9.0], [-5.97, -4.11, 9.31], [-5.98, -3.01, 10.65], [-5.98, -0.66, 10.99], [-7.47, -2.47, 11.33], [-7.47, -1.4, 12.68], [-5.98, -3.2, 13.0], [-5.97, -0.86, 13.36], [-7.49, -3.92, 14.64], [-7.49, -1.6, 15.07], [-6.0, -3.37, 15.29], [-6.03, -2.44, 16.76], [-7.57, -4.21, 16.92], [-7.52, -1.9, 17.48], [-2.99, -6.35, 6.77], [-1.5, -8.02, 6.92], [-1.5, -5.75, 7.28], [-1.49, -4.66, 8.66], [-2.99, -6.44, 9.0], [-1.49, -8.28, 9.31], [-1.49, -7.18, 10.65], [-1.49, -4.82, 10.99], [-2.99, -6.64, 11.33], [-2.99, -5.57, 12.68], [-1.5, -7.38, 13.0], [-1.5, -5.02, 13.34], [-2.99, -8.11, 14.67], [-2.99, -5.76, 15.03], [-1.5, -7.55, 15.33], [-1.49, -6.44, 16.67], [-2.96, -8.33, 16.92], [-2.99, -6.02, 17.45], [-4.49, -2.19, 6.77], [-2.99, -3.86, 6.92], [-2.99, -1.58, 7.28], [-2.99, -0.5, 8.66], [-4.48, -2.27, 9.0], [-2.99, -4.11, 9.31], [-2.99, -3.01, 10.65], [-2.99, -0.66, 10.99], [-4.48, -2.47, 11.33], [-4.48, -1.4, 12.68], [-3.0, -3.2, 13.02], [-2.99, -0.86, 13.37], [-4.5, -3.95, 14.69], [-4.51, -1.61, 15.08], [-3.0, -3.39, 15.35], [-3.01, -2.32, 16.72], [-4.43, -4.23, 16.97], [-4.55, -2.0, 17.48], [-4.49, -10.52, 6.77], [-2.99, -12.19, 6.92], [-2.99, -9.91, 7.28], [-2.99, -8.83, 8.66], [-4.48, -10.6, 9.0], [-2.99, -12.44, 9.31], [-2.99, -11.34, 10.65], [-2.99, -8.99, 10.99], [-4.48, -10.8, 11.33], [-4.48, -9.73, 12.68], [-2.98, -11.55, 13.03], [-2.99, -9.2, 13.35], [-4.46, -12.3, 14.73], [-4.45, -9.92, 15.03], [-2.97, -11.72, 15.36], [-2.93, -10.63, 16.76], [-6.12, -0.06, 17.17], [-4.43, -9.99, 17.36], [-0.0, -6.35, 6.77], [-7.48, -8.02, 6.92], [-7.47, -5.75, 7.28], [-7.47, -4.66, 8.66], [-0.0, -6.44, 9.0], [-7.47, -8.28, 9.31], [-7.47, -7.18, 10.65], [-7.47, -4.82, 10.99], [0.0, -6.64, 11.33], [-0.0, -5.57, 12.68], [-7.48, -7.37, 12.99], [-7.48, -5.01, 13.32], [-0.0, -8.09, 14.67], [-0.03, -5.74, 14.97], [-7.46, -7.51, 15.28], [-7.45, -6.42, 16.6], [-0.01, -8.17, 17.0], [0.01, -5.9, 17.23], [-1.5, -2.19, 6.77], [-0.01, -3.86, 6.92], [-0.0, -1.58, 7.28], [0.0, -0.5, 8.66], [-1.49, -2.27, 9.0], [0.0, -4.11, 9.31], [0.0, -3.01, 10.65], [-0.0, -0.66, 10.99], [-1.49, -2.47, 11.33], [-1.49, -1.4, 12.68], [-0.02, -3.2, 12.99], [0.0, -0.84, 13.35], [-1.51, -3.93, 14.66], [-1.51, -1.56, 15.05], [-0.03, -3.36, 15.3], [-0.03, -2.3, 16.66], [-1.52, -4.11, 17.01], [-1.49, -1.74, 17.41], [-1.5, -10.52, 6.77], [-0.01, -12.19, 6.92], [-0.0, -9.91, 7.28], [0.0, -8.83, 8.66], [-1.49, -10.6, 9.0], [0.0, -12.44, 9.31], [0.0, -11.34, 10.65], [-0.0, -8.99, 10.99], [-1.49, -10.8, 11.33], [-1.49, -9.73, 12.68], [0.0, -11.54, 13.02], [-0.0, -9.19, 13.35], [-1.47, -12.26, 14.71], [-1.47, -9.93, 15.06], [0.01, -11.71, 15.4], [0.05, -10.59, 16.76], [-3.11, -0.05, 17.03], [-1.44, -10.03, 17.47], [-7.47, -10.52, 6.77], [-5.98, -12.19, 6.92], [-5.98, -9.91, 7.28], [-5.97, -8.83, 8.66], [-7.47, -10.6, 9.0], [-5.97, -12.44, 9.31], [-5.98, -11.34, 10.65], [-5.98, -8.99, 10.99], [-7.47, -10.8, 11.33], [-7.47, -9.73, 12.68], [-5.97, -11.55, 13.02], [-5.97, -9.19, 13.34], [-7.46, -12.27, 14.71], [-7.47, -9.91, 14.99], [-5.94, -11.73, 15.37], [-5.91, -10.55, 16.61], [-7.48, -12.39, 17.04], [-7.39, -9.98, 17.21], [-7.41, -11.23, 29.07], [-0.9, -1.41, 29.06], [0.71, -9.44, 27.09], [-0.25, -12.12, 27.12], [-7.4, -11.23, 25.11], [-1.11, -10.34, 25.11], [0.71, -9.41, 23.12], [-0.25, -12.11, 23.16], [-7.43, -11.23, 21.16], [-1.16, -10.35, 21.2], [0.45, -9.7, 19.05], [-0.25, -12.35, 19.3], [-3.56, -0.52, 29.07], [-4.53, -3.19, 29.06], [-2.92, -11.23, 27.09], [-5.38, -1.41, 27.12], [-3.56, -0.52, 25.11], [-4.74, -12.12, 25.11], [-2.94, -11.2, 23.18], [-5.37, -1.4, 23.15], [-3.52, -0.49, 21.27], [-4.72, -12.05, 21.22], [-2.97, -11.13, 19.06], [-5.27, -1.22, 19.44], [-7.19, -2.3, 29.07], [-8.15, -4.98, 29.06], [-8.05, -0.52, 27.09], [-0.04, -3.19, 27.12], [-7.19, -2.3, 25.11], [-0.89, -1.41, 25.11], [-8.04, -0.51, 23.16], [-0.03, -3.21, 23.15], [-7.18, -2.33, 21.22], [-0.89, -1.47, 21.2], [-7.92, -0.61, 19.35], [-0.01, -3.17, 19.14], [-1.86, -4.09, 29.07], [-2.82, -6.76, 29.06], [-2.71, -2.3, 27.09], [-3.67, -4.98, 27.12], [-1.85, -4.09, 25.11], [-4.52, -3.19, 25.11], [-2.69, -2.32, 23.18], [-3.67, -5.0, 23.11], [-1.8, -4.09, 21.18], [-4.5, -3.18, 21.22], [-2.87, -2.38, 19.09], [-3.65, -4.97, 19.38], [-5.49, -5.87, 29.07], [-6.45, -8.55, 29.06], [-6.34, -4.09, 27.09], [-7.3, -6.76, 27.12], [-5.48, -5.87, 25.11], [-8.15, -4.98, 25.11], [-6.34, -4.11, 23.15], [-7.3, -6.76, 23.1], [-5.54, -5.87, 21.1], [-8.14, -4.98, 21.03], [-6.09, -3.7, 18.95], [-7.41, -6.68, 19.02], [-0.15, -7.66, 29.07], [-1.11, -10.34, 29.06], [-1.0, -5.87, 27.09], [-1.96, -8.55, 27.12], [-0.15, -7.66, 25.11], [-2.82, -6.77, 25.11], [-0.98, -5.88, 23.14], [-1.97, -8.54, 23.11], [-0.13, -7.64, 21.1], [-2.84, -6.77, 21.18], [-1.21, -5.93, 19.04], [-1.97, -8.62, 19.34], [-3.78, -9.44, 29.07], [-4.74, -12.12, 29.06], [-4.63, -7.66, 27.09], [-5.59, -10.34, 27.12], [-3.77, -9.44, 25.11], [-6.44, -8.55, 25.11], [-4.67, -7.65, 23.13], [-5.61, -10.31, 23.13], [-3.84, -9.42, 21.17], [-6.47, -8.53, 20.98], [-4.47, -7.55, 18.95], [-5.75, -10.36, 19.09]], "relaxed_positions_A": [[-5.98, -6.35, 6.77], [-4.49, -8.02, 6.92], [-4.48, -5.75, 7.28], [-4.48, -4.66, 8.66], [-5.98, -6.44, 9.0], [-4.48, -8.28, 9.31], [-4.48, -7.18, 10.65], [-4.48, -4.82, 10.99], [-5.98, -6.64, 11.33], [-5.98, -5.57, 12.68], [-4.48, -7.36, 13.01], [-4.48, -5.01, 13.33], [-5.98, -8.07, 14.64], [-5.98, -5.74, 15.05], [-4.5, -7.52, 15.31], [-4.5, -6.52, 16.76], [-6.07, -8.3, 17.06], [-6.0, -5.9, 17.46], [-7.47, -2.19, 6.77], [-5.98, -3.86, 6.92], [-5.98, -1.58, 7.28], [-5.97, -0.5, 8.66], [-7.47, -2.27, 9.0], [-5.97, -4.11, 9.31], [-5.98, -3.01, 10.65], [-5.98, -0.66, 10.99], [-7.47, -2.47, 11.33], [-7.47, -1.4, 12.68], [-5.98, -3.19, 13.02], [-5.97, -0.86, 13.36], [-7.5, -3.91, 14.66], [-7.49, -1.59, 15.13], [-6.0, -3.39, 15.32], [-6.01, -2.42, 16.78], [-7.58, -4.21, 17.0], [-7.49, -1.9, 17.5], [-2.99, -6.35, 6.77], [-1.5, -8.02, 6.92], [-1.5, -5.75, 7.28], [-1.49, -4.66, 8.66], [-2.99, -6.44, 9.0], [-1.49, -8.28, 9.31], [-1.49, -7.18, 10.65], [-1.49, -4.82, 10.99], [-2.99, -6.64, 11.33], [-2.99, -5.57, 12.68], [-1.5, -7.38, 13.01], [-1.5, -5.01, 13.34], [-3.0, -8.11, 14.68], [-3.0, -5.75, 15.1], [-1.51, -7.58, 15.35], [-1.5, -6.47, 16.69], [-2.97, -8.35, 16.97], [-3.0, -6.04, 17.49], [-4.49, -2.19, 6.77], [-2.99, -3.86, 6.92], [-2.99, -1.58, 7.28], [-2.99, -0.5, 8.66], [-4.48, -2.27, 9.0], [-2.99, -4.11, 9.31], [-2.99, -3.01, 10.65], [-2.99, -0.66, 10.99], [-4.48, -2.47, 11.33], [-4.48, -1.4, 12.68], [-2.99, -3.19, 13.03], [-2.99, -0.86, 13.37], [-4.5, -3.94, 14.69], [-4.52, -1.59, 15.17], [-3.0, -3.41, 15.39], [-3.01, -2.31, 16.79], [-4.46, -4.23, 17.03], [-4.54, -1.99, 17.54], [-4.49, -10.52, 6.77], [-2.99, -12.19, 6.92], [-2.99, -9.91, 7.28], [-2.99, -8.83, 8.66], [-4.48, -10.6, 9.0], [-2.99, -12.44, 9.31], [-2.99, -11.34, 10.65], [-2.99, -8.99, 10.99], [-4.48, -10.8, 11.33], [-4.48, -9.73, 12.68], [-2.98, -11.55, 13.03], [-2.99, -9.2, 13.35], [-4.46, -12.29, 14.71], [-4.47, -9.92, 15.07], [-2.98, -11.73, 15.38], [-2.96, -10.64, 16.78], [-6.14, -0.03, 17.27], [-4.46, -10.01, 17.39], [-0.0, -6.35, 6.77], [-7.48, -8.02, 6.92], [-7.47, -5.75, 7.28], [-7.47, -4.66, 8.66], [0.0, -6.44, 9.0], [-7.47, -8.28, 9.31], [-7.47, -7.18, 10.65], [-7.47, -4.82, 10.99], [0.0, -6.64, 11.33], [0.0, -5.57, 12.68], [-7.48, -7.36, 12.99], [-7.48, -5.0, 13.32], [-0.01, -8.09, 14.65], [-0.04, -5.74, 15.02], [-7.47, -7.52, 15.28], [-7.47, -6.44, 16.61], [-0.02, -8.19, 17.04], [0.02, -5.95, 17.27], [-1.5, -2.19, 6.77], [-0.01, -3.86, 6.92], [-0.0, -1.58, 7.28], [0.0, -0.5, 8.66], [-1.49, -2.27, 9.0], [0.0, -4.11, 9.31], [0.0, -3.01, 10.65], [0.0, -0.66, 10.99], [-1.49, -2.47, 11.33], [-1.49, -1.4, 12.68], [-0.01, -3.19, 13.0], [-0.0, -0.84, 13.35], [-1.51, -3.92, 14.67], [-1.51, -1.56, 15.13], [-0.04, -3.37, 15.34], [-0.03, -2.29, 16.71], [-1.54, -4.08, 17.11], [-1.47, -1.74, 17.46], [-1.5, -10.52, 6.77], [-0.01, -12.19, 6.92], [-0.0, -9.91, 7.28], [0.0, -8.83, 8.66], [-1.49, -10.6, 9.0], [0.0, -12.44, 9.31], [0.0, -11.34, 10.65], [0.0, -8.99, 10.99], [-1.49, -10.8, 11.33], [-1.49, -9.73, 12.68], [0.0, -11.54, 13.02], [-0.01, -9.18, 13.33], [-1.48, -12.27, 14.71], [-1.48, -9.94, 15.11], [-0.0, -11.74, 15.41], [0.04, -10.58, 16.74], [-3.11, -0.05, 17.11], [-1.45, -10.04, 17.49], [-7.47, -10.52, 6.77], [-5.98, -12.19, 6.92], [-5.98, -9.91, 7.28], [-5.97, -8.83, 8.66], [-7.47, -10.6, 9.0], [-5.97, -12.44, 9.31], [-5.98, -11.34, 10.65], [-5.98, -8.99, 10.99], [-7.47, -10.8, 11.33], [-7.47, -9.73, 12.68], [-5.97, -11.56, 13.01], [-5.98, -9.17, 13.32], [-7.47, -12.26, 14.7], [-7.47, -9.89, 15.01], [-5.95, -11.72, 15.35], [-5.94, -10.56, 16.62], [-7.48, -12.3, 17.11], [-7.41, -9.99, 17.21], [-7.39, -11.23, 29.18], [-0.88, -1.41, 29.17], [0.73, -9.44, 27.2], [-0.23, -12.12, 27.23], [-7.38, -11.23, 25.22], [-1.09, -10.33, 25.22], [0.73, -9.41, 23.24], [-0.22, -12.11, 23.26], [-7.42, -11.24, 21.24], [-1.12, -10.34, 21.28], [0.53, -9.71, 19.1], [-0.23, -12.35, 19.37], [-3.54, -0.52, 29.18], [-4.51, -3.19, 29.17], [-2.9, -11.23, 27.2], [-5.36, -1.41, 27.23], [-3.54, -0.51, 25.22], [-4.72, -12.12, 25.22], [-2.92, -11.2, 23.29], [-5.35, -1.41, 23.25], [-3.48, -0.5, 21.38], [-4.7, -12.06, 21.31], [-2.93, -11.19, 19.12], [-5.24, -1.25, 19.53], [-7.17, -2.3, 29.18], [-8.13, -4.98, 29.17], [-8.02, -0.52, 27.2], [-0.02, -3.19, 27.23], [-7.17, -2.3, 25.22], [-0.87, -1.41, 25.22], [-8.02, -0.51, 23.27], [-0.01, -3.22, 23.25], [-7.18, -2.34, 21.31], [-0.87, -1.47, 21.28], [-7.92, -0.61, 19.38], [0.02, -3.21, 19.26], [-1.84, -4.09, 29.18], [-2.8, -6.76, 29.17], [-2.69, -2.3, 27.2], [-3.65, -4.98, 27.23], [-1.83, -4.09, 25.22], [-4.5, -3.19, 25.22], [-2.67, -2.32, 23.29], [-3.65, -5.0, 23.2], [-1.78, -4.1, 21.28], [-4.48, -3.18, 21.31], [-2.82, -2.38, 19.2], [-3.64, -4.96, 19.42], [-5.46, -5.87, 29.18], [-6.43, -8.55, 29.17], [-6.32, -4.09, 27.2], [-7.28, -6.76, 27.23], [-5.46, -5.87, 25.22], [-8.13, -4.98, 25.22], [-6.32, -4.12, 23.26], [-7.28, -6.77, 23.19], [-5.51, -5.89, 21.2], [-8.12, -4.99, 21.14], [-6.09, -3.71, 19.04], [-7.39, -6.68, 19.1], [-0.13, -7.66, 29.18], [-1.09, -10.33, 29.17], [-0.98, -5.87, 27.2], [-1.94, -8.55, 27.23], [-0.12, -7.66, 25.22], [-2.8, -6.76, 25.22], [-0.96, -5.88, 23.25], [-1.94, -8.54, 23.2], [-0.11, -7.63, 21.17], [-2.81, -6.77, 21.26], [-1.17, -5.89, 19.08], [-1.93, -8.63, 19.36], [-3.76, -9.44, 29.18], [-4.72, -12.12, 29.17], [-4.61, -7.66, 27.2], [-5.57, -10.33, 27.23], [-3.75, -9.44, 25.22], [-6.42, -8.55, 25.22], [-4.64, -7.66, 23.24], [-5.59, -10.32, 23.22], [-3.79, -9.43, 21.27], [-6.44, -8.54, 21.08], [-4.45, -7.59, 19.02], [-5.69, -10.35, 19.2]], "largest_force_eV_per_A": 0.044}, "run_times": ["structure search with the learned potential PET-MAD and D3 (246 atoms): 585 s on 16 vCPUs (AMD EPYC).", "r²SCAN+rVV10 relaxation of a slab in our DFT code, 3 runs (84 to 246 atoms): 61 to 280 s each on 16 vCPUs (AMD EPYC).", "r²SCAN+rVV10 single point of a slab in our DFT code, 3 runs (84 to 246 atoms): 58 to 344 s each on 16 vCPUs (AMD EPYC)."]}